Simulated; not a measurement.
{"formula": "Ba2PuHfN4", "space_group": "P4mm", "property": "band gap", "method": {"name": "HSE06, without phonons or spin–orbit coupling", "program": "dft", "known_error": "We have no test on such magnets, and in our tests on four magnetic dioxides of actinides HSE06 missed the measured gap by 0.3 eV on average."}, "notes": ["The least direct gap is taken within one spin.", "Spin–orbit coupling, which is left out, splits a partly filled f shell, and may change this gap markedly.", "The remaining notes are on the crystal's structure and ground state.", "A partly filled 5f shell has several states in r²SCAN, and a calculation can end in one that is up to 0.1 eV per atom above the lowest, with another gap and another ranking of the magnetic orders.", "r²SCAN puts the filled 5f levels of plutonium too high and the empty ones too low, so the real gap may be much wider than r²SCAN's.", "r²SCAN can choose the wrong magnetic order, or give one to a crystal that really has none."], "caution": "The crystal's structure or ground state is in some doubt; see the notes after the results.", "structure": {"cell": {"a": 4.199, "c": 8.66}, "sites": [["Ba", "1a", 0, 0, 0], ["Ba", "1b", 0.5, 0.5, 0.2999], ["Pu", "1a", 0, 0, 0.5788], ["Hf", "1b", 0.5, 0.5, 0.767], ["N", "1a", 0, 0, 0.3356], ["N", "1b", 0.5, 0.5, 0.9954], ["N", "2c", 0.5, 0, 0.6931]], "relaxed_in": "r²SCAN", "starting_structure": "a calculated one from the Open Quantum Materials Database"}, "values": {"band_gap_eV": 1.37, "gap_type": "indirect", "valence_top_at": "M", "conduction_bottom_at": "Γ", "least_direct_gap_eV": 1.57, "least_direct_gap_at": "Γ", "band_gap_with_spin_orbit_eV": null}, "ground_state": {"method": "r²SCAN", "program": "dft", "energy_above_hull_meV_per_atom": 25, "band_gap_eV": 0.26, "band_gap_with_spin_orbit_eV": 0.22, "magnetic_order": "ferromagnetic", "kind_of_order_is_decided_in_this_method": false}, "notes_on_the_results": {"notes": ["Both edges belong to the majority spin.", "HSE06 with spin–orbit coupling isn't set up here for magnets. The change that the coupling makes in r²SCAN would leave a gap of 1.33 eV, but what it does to this partly filled shell there needn't hold in HSE06.", "The remaining notes are on the crystal's structure and ground state.", "The ground state's moments on plutonium are the spins alone, without the orbital moments that spin–orbit coupling brings. The real moments on plutonium, and their order, may be quite different, or they may vanish.", "The magnetic order is undecided, since an order that lay near or below parallel spins in rougher runs has no final run on this structure.", "The gap depends on the magnetic order: on the k-points of the final runs in r²SCAN, an order with opposed spins at +3.4 meV per Pu has a gap about 0.3 eV wider than the given order's.", "A distortion to a lower symmetry strains the crystal by up to 0.7% and shifts atoms by up to 0.04 Å, which is averaged out in the structure that is given."]}, "run_times": {"this_property": ["HSE06 single point with band energies (8 atoms, 75 k-points, bands at 11 k-points, spin-polarised): 12 min on 16 vCPUs (Intel Xeon).", "PBEsol+U single point, 2 runs (8 atoms, 18 k-points, spin-polarised): 7 to 12 s each on 4 vCPUs (Intel Xeon).", "PBEsol+U search for the lowest filling of the orbitals (8 atoms, 18 k-points, spin-polarised, light settings): 30 s on 4 vCPUs (Intel Xeon).", "HSE06 single point (8 atoms, 75 k-points, spin-polarised): 11 min on 16 vCPUs (Intel Xeon).", "Together these used 6.1 vCPU-hours."]}}